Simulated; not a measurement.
{"formula": "HfZrTiNb", "space_group": "P4mm", "property": "plasma frequency and Fermi velocity", "method": {"name": "r²SCAN", "program": "The DFT code and BoltzTraP2 26.3.1", "known_error": "In our tests on 28 metals, its plasma frequencies missed the measured ones by 13% in the median and were mostly too high, most of all in the magnets Fe and FeSn, at 1.7 and 2.6 times the measured."}, "notes": ["BoltzTraP2 interpolated the bands from 243 irreducible k-points. The sums over the Fermi surface are at 300 K, without spin–orbit coupling. The plasma frequency is Drude's, unscreened. All electrons are taken to have one mean free path λ, which isn't calculated. Correlations that make electrons heavier are left out."], "values": {"plasma_frequency_eV": 4.28, "rms_fermi_velocity_1e5_m_per_s": 3.41, "resistivity_times_mean_free_path_1e-16_ohm_m2": 9.79, "lowest_plasma_frequency_eV": 3.68, "highest_plasma_frequency_eV": 4.55, "resistivity_times_mean_free_path_along_best_axis_1e-16_ohm_m2": 8.82, "resistivity_times_mean_free_path_along_worst_axis_1e-16_ohm_m2": 12.6}, "structure": {"cell": {"a": 3.458, "c": 6.798}, "sites": [["Hf", "1a", 0, 0, 0], ["Zr", "1b", 0.5, 0.5, 0.2905], ["Ti", "1b", 0.5, 0.5, 0.7332], ["Nb", "1a", 0, 0, 0.5624]], "relaxed_in": "r²SCAN", "starting_structure": "a calculated one from the Alexandria database"}, "ground_state": {"method": "r²SCAN", "program": "dft", "energy_above_hull_meV_per_atom": 105, "magnetic_order": "none"}, "notes_on_the_results": {"notes": ["The plasma frequency is 4.55 eV in the ab plane and 3.68 along c, with a root mean square of 4.28. On their own k-mesh, these sums have 1.23 states per eV and atom at the Fermi level.", "The resistivity times λ is 8.82 × 10⁻¹⁶ Ω m² in the ab plane and 12.6 along c, with a harmonic mean of 9.79."]}, "run_times": {"this_property": ["r²SCAN single point with band energies, 3 runs (4 atoms, 512 k-points): from 18 s (bands at 105 k-points) to 32 s (bands at 320 k-points) on 4 vCPUs (Intel Xeon), summing to 72 s.", "BoltzTraP2, band interpolation and Boltzmann transport, 2 runs (4 atoms, 6 bands): 5 s (105 irreducible k-points) and 6 s (243 irreducible k-points) on 4 vCPUs (AMD EPYC).", "Together these used 5.5 vCPU-minutes."]}}